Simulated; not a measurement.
{"formula": "Hf3TiBi4", "space_group": "Pmmn", "property": "plasma frequency and Fermi velocity", "method": {"name": "r²SCAN+rVV10", "program": "The DFT code and BoltzTraP2 26.3.1", "known_error": "In our tests on 28 metals, its plasma frequencies missed the measured ones by 13% in the median and were mostly too high, most of all in the magnets Fe and FeSn, at 1.7 and 2.6 times the measured."}, "notes": ["BoltzTraP2 interpolated the bands from 4284 irreducible k-points. The sums over the Fermi surface are at 300 K, without spin–orbit coupling. The plasma frequency is Drude's, unscreened. All electrons are taken to have one mean free path λ, which isn't calculated. Correlations that make electrons heavier are left out."], "values": {"plasma_frequency_eV": 4.03, "rms_fermi_velocity_1e5_m_per_s": 5.19, "resistivity_times_mean_free_path_1e-16_ohm_m2": 16.5, "lowest_plasma_frequency_eV": 2.86, "highest_plasma_frequency_eV": 4.55, "resistivity_times_mean_free_path_along_best_axis_1e-16_ohm_m2": 13.3, "resistivity_times_mean_free_path_along_worst_axis_1e-16_ohm_m2": 30.0}, "structure": {"origin_choice": 2, "cell": {"a": 5.267, "b": 10.488, "c": 7.526}, "sites": [["Hf", "2a", 0.25, 0.25, 0.1142], ["Hf", "4e", 0.25, 0.5019, 0.8885], ["Ti", "2b", 0.25, 0.75, 0.0996], ["Bi", "2a", 0.25, 0.25, 0.7062], ["Bi", "2b", 0.25, 0.75, 0.6959], ["Bi", "4e", 0.25, 0.5088, 0.2993]], "relaxed_in": "r²SCAN+rVV10", "starting_structure": "a calculated one from the Alexandria database"}, "ground_state": {"method": "r²SCAN+rVV10", "program": "dft", "energy_above_hull_meV_per_atom": 48, "magnetic_order": "none"}, "notes_on_the_results": {"notes": ["The plasma frequency is 4.55 eV along b, 4.46 along a and 2.86 along c, with a root mean square of 4.03. On their own k-mesh, these sums have 0.60 states per eV and atom at the Fermi level.", "The resistivity times λ is 13.3 × 10⁻¹⁶ Ω m² along b, 13.6 along a and 30.0 along c, with a harmonic mean of 16.5."]}, "run_times": {"this_property": ["r²SCAN+rVV10 single point with band energies, 15 runs (16 atoms, 108 k-points): from 31 s (bands at 45 k-points) to 5.1 min (bands at 1,071 k-points) on 16 vCPUs, summing to 28 min.", "BoltzTraP2, band interpolation and Boltzmann transport, 5 runs (16 atoms, 11 bands): from 4 s (45 irreducible k-points) to 16 s (1,596 irreducible k-points) on 4 vCPUs (AMD EPYC), summing to 36 s.", "BoltzTraP2, band interpolation and Boltzmann transport (16 atoms, 11 bands, 4,284 irreducible k-points): 70 s on 32 vCPUs (AMD EPYC).", "Together these used 8.1 vCPU-hours."]}}